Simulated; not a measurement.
{"formula": "Zr8Co2Pd", "space_group": "C2/m", "property": "electric field gradients and quadrupole couplings", "method": {"name": "r²SCAN", "program": "our DFT code", "known_error": "In our tests on 74 crystals, 83 quadrupole couplings of various elements lay typically 10% from the measured ones, and within 25% four times in five, though small ones can be far off."}, "notes": ["The gradients are for atoms at rest. Vzz is the tensor's principal value of largest size. A coupling is the size of eQVzz/h, for the isotope's tabulated quadrupole moment Q (Stone, IAEA, INDC(NDS)-0833, 2021). A site's number counts its element's sites in the structure's order.", "The gradient at Pd is what is left of large parts that cancel. In our repeats of gradients over 0.3 × 10²¹ V/m² that passed our other checks, our DFT code's and VASP's sizes differed by over a quarter at 3 of 36 sites of Pd and 12 of 55 of Pt.", "The remaining notes are on the crystal's structure and ground state.", "r²SCAN puts the magnetic metals Cr, Fe and Co too low in energy beside many of their compounds, so one that has been made can seem unstable, most of all where that element is among its competing phases."], "caution": "Some of these results are doubtful; see the notes after them.", "values": {"sites": {"Zr1": {"Vzz_1e21_V_per_m2": -5.53, "asymmetry": 0.54, "isotope": "91Zr", "quadrupole_coupling_size_MHz": 23.6, "highest_NQR_line_MHz": 6.73}, "Zr2": {"Vzz_1e21_V_per_m2": -5.75, "asymmetry": 0.33, "isotope": "91Zr", "quadrupole_coupling_size_MHz": 24.5, "highest_NQR_line_MHz": 7.2}, "Zr3": {"Vzz_1e21_V_per_m2": -7.42, "asymmetry": 0.88, "isotope": "91Zr", "quadrupole_coupling_size_MHz": 31.6, "highest_NQR_line_MHz": 8.53}, "Zr4": {"Vzz_1e21_V_per_m2": 2.95, "asymmetry": 0.41, "isotope": "91Zr", "quadrupole_coupling_size_MHz": 12.5, "highest_NQR_line_MHz": 3.65}, "Co": {"Vzz_1e21_V_per_m2": 5.29, "asymmetry": 0.68, "Vzz_axis": "along a (towards a neighbouring Zr)", "isotope": "59Co", "quadrupole_coupling_size_MHz": 53.7, "highest_NQR_line_MHz": 10.9}, "Pd": {"Vzz_1e21_V_per_m2": -6.01, "asymmetry": 0.5, "isotope": "105Pd", "quadrupole_coupling_size_MHz": 95.9, "highest_NQR_line_MHz": 27.5}}}, "structure": {"cell": {"a": 16.806, "b": 4.626, "c": 6.067, "beta": 110.68}, "sites": [["Zr", "4i", 0.0936, 0, 0.4816], ["Zr", "4i", 0.1788, 0, 0.012], ["Zr", "4i", 0.2999, 0, 0.6525], ["Zr", "4i", 0.4675, 0, 0.2284], ["Co", "4i", 0.3313, 0, 0.264], ["Pd", "2a", 0, 0, 0]], "relaxed_in": "r²SCAN", "starting_structure": "a calculated one from the Alexandria database"}, "ground_state": {"method": "r²SCAN", "program": "our DFT code", "energy_above_hull_meV_per_atom": 84, "magnetic_order": "none"}, "notes_on_the_results": {"notes": ["By Löwdin's projections, Co's d orbitals hold 7.88 electrons, and dxy + dx²−y² − (dxz + dyz)/2 − dz² is +0.01, with z along the axis of Vzz. These counts move charge from anions to cations, so they compare only between sites with like neighbours, and to about 0.03 electron. A positive imbalance makes Vzz more positive, but uneven p orbitals, which aren't counted, often outweigh it.", "At Zr1, Zr2, Zr3, Zr4 and Pd, a coarser mesh of k-points may change the gradient by up to a quarter, or by 0.04 × 10²¹ V/m² where it is small.", "Where the asymmetry is near 1, Vzz's sign and axis say little."]}, "run_times": {"this_property": ["Our DFT code, r²SCAN single point with electric field gradients, 2 runs (11 atoms): 17 s (384 k-points) and 35 s (960 k-points) on 16 vCPUs (AMD EPYC).", "Our DFT code, r²SCAN single point (11 atoms, 384 k-points): 25 s on 16 vCPUs (AMD EPYC).", "Together these used 21 vCPU-minutes."]}}